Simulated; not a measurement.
{"formula": "Mn3GeC", "space_group": "Pm-3m", "property": "surface energy and work function", "of": {"face": "(1 1 1)", "termination": "half a plane of C, with Mn3Ge at 1.14 Å beneath it as cut"}, "method": {"name": "r²SCAN on a slab", "program": "dft", "known_error": "In our r²SCAN tests on four faces of Fe and Ni, work functions were 0.25 to 1.0 eV too low, and Fe's mean surface energy matched measurement; other magnets' are untested."}, "notes": ["The slab was started in the crystal's magnetic order, and no other was tried at the face.", "The surface stress is rough: in our test on one face of a metal, it went from 0.8 to 1.9 N/m with the mesh and the thickness.", "The moments are sizes, for each element's outermost atoms, however deep those lie. Each is within a sphere whose radius is about 0.4 of its atom's shortest bond, so a change in that bond at the face changes the value by that alone.", "The cut leaves half of one plane on each side, and a face that ends in a whole plane can have very different values.", "The cut breaks 21.5 Mn–Ge (2.78 to 2.87 Å), 21.5 Mn–Mn (2.78 to 2.87 Å) and 10.7 Mn–C (2.00 Å) bonds per nm², for the two new faces together.", "The slab is bare and stoichiometric. A learned potential (PET-OMat) chose its cut and starting positions, from which r²SCAN relaxed it, with its middle held. A reconstruction may have been missed, and no other thickness was tried.", "The remaining notes are on the crystal's structure and ground state.", "A real form can lie above another if it is made at high pressure or temperature. DFT can also misrank two forms, as r²SCAN puts rutile above anatase, and hcp Co above bcc.", "r²SCAN can give a metal moments that are too large, or that the real one lacks, and can choose the wrong order."], "caution": "Some of these results are doubtful; see the notes after them.", "values": {"surface_energy_J_per_m2": 1.64, "work_function_eV": 4.56, "tensile_surface_stress_averaged_over_directions_N_per_m": 1.5, "outer_atoms_move_out_from_slab_middle_A": {"C": -0.23}, "moment_within_spheres_of_topmost_atoms_μB": {"Mn": {"least": 2.47, "greatest": 3.47}}, "their_moment_within_spheres_in_the_crystal_μB": {"Mn": 3.0}}, "structure": {"cell": {"a": 3.998}, "sites": [["Mn", "3c", 0, 0.5, 0.5], ["Ge", "1a", 0, 0, 0], ["C", "1b", 0.5, 0.5, 0.5]], "relaxed_in": "r²SCAN", "starting_structure": "a calculated one from the Materials Project", "slab": {"atoms": 60, "thickness_A": 13.7, "surface_cell": {"a": 5.74, "b": 9.74, "gamma": 88.0}}}, "ground_state": {"method": "r²SCAN", "program": "dft", "energy_above_hull_meV_per_atom": 53, "magnetic_order": "antiferromagnetic"}, "notes_on_the_results": {"notes": ["Relaxed in a learned potential, the crystal itself gains a little by distorting, which may have lowered this surface energy by up to 0.09 J/m².", "Another cut of this face gives 1.67 J/m², as the mean of its two sides.", "The remaining notes are on the crystal's structure and ground state.", "The crystal lies 53 meV per atom above another structure of this formula, one built by analogy with a form of V₃GeC, in space group Cmcm.", "In its magnetic order, a distortion strains the crystal by up to 2.9%, which is averaged out in the structure that is given."]}, "run_times": {"this_property": ["The learned potential PET-OMat, first guess at the structure, which DFT may not use (10 atoms): 9 s on 4 vCPUs (AMD EPYC).", "The learned potential PET-OMat, screening and relaxations of candidate slabs, 3 runs (at most 96 atoms): from 77 s (1 face) to 2.9 min (7 faces) on 16 vCPUs (AMD EPYC), summing to 5.6 min.", "r²SCAN relaxation in a fixed cell, 4 runs (spin-polarised, cell with vacuum): from 58 s (30 atoms, 49 k-points, 6 steps) to 10 min (60 atoms, 28 k-points, 10 steps) on 16 vCPUs (AMD EPYC), summing to 14 min.", "r²SCAN single point, 8 runs (spin-polarised): from 54 s (10 atoms, 1,700 k-points) to 5.4 min (60 atoms, 60 k-points, cell with vacuum) on 16 vCPUs (AMD EPYC), summing to 17 min.", "Together these used 9.9 vCPU-hours.", "These runs were for 4 cuts of its faces together."]}}